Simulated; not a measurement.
{"formula": "Cs2Li2PbBr6", "space_group": "C2/m", "property": "orbital make-up of the electronic states", "method": {"name": "r²SCAN+rVV10, with Löwdin's projections of the states", "program": "our DFT code", "known_error": "In our tests on 61 crystals, our DFT code and VASP agreed within 0.05 eV on a centre and 1 point on a share nine times in ten, but another choice of orbitals often changes a share by 10 to 60% of itself, and typically moves a centre by 0.1 eV, or by 0.3 for an early metal's d and 0.7 for a metal's p."}, "notes": ["Our DFT code projects the states on free atoms' orbitals, made orthogonal by Löwdin's method, and our own script averages over energy, so counts and shares are approximate.", "A shell's centre is the mean energy of the middle 80% of its filled states, over all its element's atoms, and its marks are the means around their 10% and 90% points. Its count includes its share of the bonds, so a formally empty shell has one too.", "Energies are from the valence-band top, and states are counted down to −17 eV. A shell may have gaps between its marks, so its centre is a mean and needn't be a level. Weight in a distant band can pull a mark far out, and the centre too.", "The shares of the highest filled and the lowest empty state are means over any states that are degenerate with them. Those within 0.3 eV can differ, since a flatter band nearby can outweigh that state.", "The rest of the states lies in shells that aren't named, such as most elements' outer s, or in no orbital, as between the atoms. Most metals' empty p shells aren't projected on, so their neighbours' counts and shares take in part of that weight.", "The empty d shell of Cs isn't projected on, so the other atoms' shares take in part of that weight.", "These states are calculated without spin–orbit coupling, which would split Br 4p, Cs 5p and Pb 6p.", "The remaining notes are on the crystal's structure and ground state.", "Without spin–orbit coupling, the gap in r²SCAN+rVV10 of a halide of Tl or Pb is typically about 10% too narrow.", "With spin–orbit coupling a gap in r²SCAN+rVV10 is usually too narrow, so it needn't be nearer the real one than the gap without."], "structure": {"cell": {"a": 13.736, "b": 7.898, "c": 8.208, "beta": 116.56}, "sites": [["Cs", "4i", 0.2184, 0, 0.6893], ["Li", "4i", 0.4359, 0, 0.2585], ["Pb", "2a", 0, 0, 0], ["Br", "4i", 0.2435, 0, 0.1508], ["Br", "8j", 0.0434, 0.251, 0.2996]], "relaxed_in": "r²SCAN+rVV10", "starting_structure": "a calculated one from the Alexandria database"}, "values": {"filled_shells": {"Cs 5p": {"electrons_per_atom": 6.0, "centre_eV": -6.99, "lower_mark_eV": -7.0, "upper_mark_eV": -6.9}, "Pb 6s": {"electrons_per_atom": 2.0, "centre_eV": -6.21, "lower_mark_eV": -7.6, "upper_mark_eV": -0.3}, "Pb 6p": {"electrons_per_atom": 1.4, "centre_eV": null, "lower_mark_eV": null, "upper_mark_eV": -1.9}, "Br 4p": {"electrons_per_atom": 5.7, "centre_eV": -1.4, "lower_mark_eV": -2.5, "upper_mark_eV": -0.7}}, "shares_within_0.3_eV_of_the_valence_band_top_percent": {"Br 4p": 81, "Pb 6s": 17, "the rest": 2}, "shares_within_0.3_eV_of_the_conduction_band_bottom_percent": {"Pb 6p": 60, "Br 4p": 12, "the rest": 28}, "shares_of_the_highest_filled_state_percent": {"Br 4p": 81, "Pb 6s": 17, "the rest": 1}, "shares_of_the_lowest_empty_state_percent": {"Pb 6p": 56, "Br 4p": 10, "the rest": 35}}, "ground_state": {"method": "r²SCAN+rVV10", "program": "our DFT code", "energy_above_hull_meV_per_atom": 65, "magnetic_order": "none"}, "notes_on_the_results": {"notes": ["Part of Pb 6p lies far down, among the s bands, which pull its lower mark down to −13.7 eV, and can pull its centre too, which comes out at −3.76 eV, so neither is given as a value.", "The highest energy at which Cs 5p holds most of the states is −6.90 eV, with no empty range between that and the next filled states."]}, "run_times": {"this_property": ["Our DFT code, r²SCAN+rVV10 single point with density of states (11 atoms, 4×4×4 k-mesh, 648-point k-mesh for the density of states): 63 s on 16 vCPUs (Intel Xeon)."]}}